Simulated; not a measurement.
{"series": "Rh(EtCp)(chd)* → Rh(chd)* + (EtCp)* (EtCp is ethylcyclopentadienyl, C7H9) (chd is 1,3-cyclohexadiene, C6H8) on Rh(111)", "what_changes": "the layer that covers the face", "about": "These values are gathered from the members' own records, and the series may have further members that aren't given here. A pair of members is compared in the methods that have both. The methods disagree on it if two put it in opposite orders, each by more than any stated margin, and it's otherwise too close to tell if one is within that margin. Signs are counted likewise. A percentage is null where the mean size is within the margin. Agreement between methods doesn't show that they're right.", "quantities": [{"quantity": "the top above the free molecule, in eV", "methods_and_checks": ["Plane-wave PAW DFT. rev-vdW-DF2 made the structures and vibrations, from starts that learned potentials proposed, and r²SCAN+rVV10, optB88-vdW and RPBE are single points on those structures. optB88-vdW is close kin to rev-vdW-DF2, so their agreement shows little. RPBE has no dispersion, so it binds large fragments too weakly, to the slab and to each other. A star marks what is adsorbed. Energies are electronic, with no zero-point energy unless they say so. PET-MAD ran with D3 dispersion. A covered cell keeps its whole layer, and no barrier to getting through that is counted. Against 15 barriers of small molecules on Ru, Rh, Ir and NiAl, derived from measurements (three are those of functionals that match molecular beams, one of them RPBE), the mean absolute error was 0.41 eV (46% of the mean size) in rev-vdW-DF2, 0.50 (55%) in r²SCAN+rVV10, 0.35 (39%) in optB88-vdW and 0.16 (18%) in RPBE. On average rev-vdW-DF2 put the 7 from the gas 0.56 eV (77%) too low, the 5 splittings on the surface 0.29 eV (31%) too low and the 3 recombinations 0.28 eV (22%) too high. In rev-vdW-DF2, 29 differences between them of over 0.2 eV (0.87 on average) were 58% off, and 86% had the right sign. So rev-vdW-DF2 missed our pass mark (0.2 eV and 25%, with differences under 50% off and 85% right in sign). RPBE met it. Trends between faces are barely tested. No measured case had a halogen, a precursor or a large ligand, or was on Mo or a silicide. That check is of clean faces. Among spectators only two values were checked, water's binding among O on Ru and CO's barrier to burning among O on Rh (with 0.44 of a layer, against the measured 0.5), and the mean absolute error was 0.18 eV (20% of the mean size) in rev-vdW-DF2, 0.33 (37%) in r²SCAN+rVV10, 0.18 (21%) in optB88-vdW and 0.27 (30%) in RPBE. These are too few for a pass."], "members": [{"member": "NH*, 9 in the cell, or 5.7 a nm²", "note": "The reactants are still whole on both sides of this saddle, so it only changes how they're bound. Its own record lists doubts.", "rev-vdW-DF2": 1.03, "r²SCAN+rVV10": 0.75, "optB88-vdW": 0.64, "RPBE": 3.08}, {"member": "O*, 12 in the cell, or 7.6 a nm²", "note": "The reactants are still whole on both sides of this saddle, so it only changes how they're bound. Its own record lists doubts. ", "rev-vdW-DF2": 0.03, "r²SCAN+rVV10": -0.26, "optB88-vdW": -0.33, "RPBE": 2.18}, {"member": "H*, 16 in the cell, or 10.2 a nm²", "note": "The saddle's mode hardly changes the reacting Rh–C distance, so it's mainly another motion, such as a turn, a slide or an approach to the slab. Its own record lists doubts.", "r²SCAN+rVV10": -1.22, "optB88-vdW": -0.79, "RPBE": 1.67}]}]}